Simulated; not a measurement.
{"formula": "Cs2AcUS4", "space_group": "P2/m", "property": "relaxed structure and formation energy", "method": {"name": "r²SCAN+rVV10", "program": "dft", "known_error": "On compounds of Pa to Cm in our tests, with or without rVV10, it missed over 50 measured formation enthalpies by 0.07 to 0.08 eV per atom and 147 volumes by 2.2% on average."}, "notes": ["A learned potential took the relaxation's first steps, and DFT finished it. No distortion of lower symmetry was looked for, except any that an order of spins or orbitals brings, so the crystal may be unstable against one.", "The values with spin–orbit coupling rest on a further run, with no atom moved and the spins started along c. All the others leave it out. With Pa to Cm we haven't tested the coupling's effect on the formation energy against measurement, and it can differ much between functionals and between programs.", "The hull is built from a list of measured and predicted phases of these elements, in the same method. Most of those were relaxed by a learned potential and then loosely by DFT, which in a few left the potential's cell as it was.", "In our tests the cohesive energies of Th to Cm missed by up to 1 eV per atom.", "A label such as Cs1 counts that element's sites, in the structure's order.", "The formation energy is relative to bcc Cs, fcc Ac, α-U and orthorhombic S₈.", "Our list of phases has no other structure of this formula, so none was compared.", "A partly filled 5f shell has several states in r²SCAN, and a calculation can end in one that is up to 0.1 eV per atom above the lowest, with another gap and another ranking of the magnetic orders.", "The moments on uranium are the spins alone, without the orbital moment, which opposes the spin and is usually as large or larger. The real moments on uranium, and their order, may be quite different, or they may vanish.", "Actinium and uranium have no stable isotopes, so this crystal is radioactive.", "r²SCAN+rVV10 can choose the wrong magnetic order, or give one to a crystal that really has none."], "caution": "Some of these results are doubtful; see the notes after them.", "structure": {"cell": {"a": 7.493, "b": 4.321, "c": 8.427, "beta": 107.23}, "sites": [["Cs", "1a", 0, 0, 0], ["Cs", "1e", 0.5, 0.5, 0], ["Ac", "1f", 0, 0.5, 0.5], ["U", "1g", 0.5, 0, 0.5], ["S", "2m", 0.2439, 0, 0.6933], ["S", "2n", 0.2834, 0.5, 0.3128]], "relaxed_in": "r²SCAN+rVV10", "before_relaxation": {"source": "a calculated one from the Alexandria database", "space_group": "P2/m", "cell": {"a": 7.499, "b": 4.304, "c": 8.487, "beta": 107}, "sites": [["Cs", "1a", 0, 0, 0], ["Cs", "1e", 0.5, 0.5, 0], ["Ac", "1f", 0, 0.5, 0.5], ["U", "1g", 0.5, 0, 0.5], ["S", "2m", 0.2481, 0, 0.6906], ["S", "2n", 0.2892, 0.5, 0.3174]]}}, "values": {"formation_energy_eV_per_atom": -1.961, "energy_above_hull_meV_per_atom": 14, "cohesive_energy_eV_per_atom": 4.92, "band_gap_eV": 0.05, "gap_is_direct": true, "least_direct_gap_eV": 0.05, "density_g_per_cm3": 5.47, "volume_Å3_per_atom": 32.58, "magnetic_order": "ferromagnetic", "kind_of_order_is_decided_in_this_method": false, "net_moment_μB_per_formula_unit": 3.0, "formation_energy_with_spin_orbit_eV_per_atom": -1.944, "band_gap_with_spin_orbit_eV": 0.0, "dimensions_of_bonding": 3, "is_polar": false, "nearest_neighbours_Å": {"U–S": 2.86, "Ac–S": 2.98, "Cs–S": 3.48}, "neighbours": {"Cs1": "6 S at 3.58 Å [CsS₆ octahedron, angles 74 to 106°]", "Cs2": "6 S at 3.48 Å", "Ac": "6 S (4 at 2.98 and 2 at 3.00 Å) [AcS₆ octahedron, angles 83 to 97°]", "U": "6 S (2 at 2.86 and 4 at 2.88 Å) [US₆ octahedron, angles 83 to 97°]", "S1": "1 U at 2.86 Å, 2 Ac at 2.98 Å and 3 Cs (2 at 3.48 and 1 at 3.58 Å)", "S2": "2 U at 2.88 Å, 1 Ac at 3.00 Å and 3 Cs (1 at 3.48 and 2 at 3.58 Å)"}, "lowest_mixture_of_other_formulas": [{"formula": "CsAcS2", "space_group": "P6_3/mmc", "share_of_atoms": 0.5, "formation_energy_eV_per_atom": -2.192, "structure_is_by_analogy": true}, {"formula": "CsUS2", "space_group": "P6_3/mmc", "share_of_atoms": 0.5, "formation_energy_eV_per_atom": -1.758, "structure_is_from": "Alexandria"}], "energy_above_that_mixture_meV_per_atom": 14}, "notes_on_the_results": {"notes": ["Through its 6 S, Ac shares edges with 2 Ac and 4 U. Through its 6 S, U shares edges with 4 Ac and 2 U. That count leaves out Cs.", "The magnetic order is undecided, since the lowest states are too close to rank with confidence.", "The band gap is direct, at Γ. Both edges of the gap belong to the majority spin. r²SCAN puts the filled 5f levels of uranium too high and the empty ones too low, so the real gap may be much wider than r²SCAN's.", "With spin–orbit coupling it has no gap, as the valence and conduction bands, of both spins together, overlap by at least 0.23 eV."]}, "run_times": {"relaxation_and_ground_state": ["The learned potential PET-OMat, first guess at the structure, which DFT may not use (8 atoms): 5 s on 4 vCPUs (AMD EPYC).", "r²SCAN+rVV10 single point, 2 runs (8 atoms): 51 s (140 k-points, light settings) and 4.8 min (36 k-points, spin-polarised) on 4 vCPUs (Intel Xeon).", "r²SCAN+rVV10 single point, 14 runs (spin-polarised): from 31 s (16 atoms, 64 k-points, light settings) to 11 min (32 atoms, 96 k-points) on 16 vCPUs, summing to 36 min.", "r²SCAN+rVV10 relaxation, with its SCF unconverged (8 atoms, 160 k-points, spin-polarised): 2.3 min on 16 vCPUs (Intel Xeon).", "r²SCAN+rVV10 relaxation (8 atoms, 160 k-points, spin-polarised, 5 steps): 6.5 min on 16 vCPUs (Intel Xeon).", "r²SCAN+rVV10 single point with band energies, 4 runs (8 atoms, spin-polarised): from 56 s (100 k-points, bands at 15 k-points) to 9.2 min (384 k-points, bands at 261 k-points) on 16 vCPUs, summing to 21 min.", "r²SCAN+rVV10+SOC single point with band energies (8 atoms, 100 k-points, bands at 15 k-points): 4.2 min on 16 vCPUs (Intel Xeon).", "Together these used 19 vCPU-hours."]}}